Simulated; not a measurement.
{"formula": "Zr4SnSiC2", "space_group": "P-6m2", "property": "orbital make-up of the electronic states", "method": {"name": "r²SCAN, with Löwdin's projections of the states", "program": "our DFT code", "known_error": "In our tests on 61 crystals, our DFT code and VASP agreed within 0.05 eV on a centre and 1 point on a share nine times in ten, but another choice of orbitals often changes a share by 10 to 60% of itself, and typically moves a centre by 0.1 eV, or by 0.3 for an early metal's d and 0.7 for a metal's p."}, "notes": ["Our DFT code projects the states on free atoms' orbitals, made orthogonal by Löwdin's method, and our own script averages over energy, so counts and shares are approximate.", "A shell's centre is the mean energy of the middle 80% of its filled states, over all its element's atoms, and its marks are the means around their 10% and 90% points. Its count includes its share of the bonds, so a formally empty shell has one too.", "Energies are from the Fermi level, and states are counted down to −17 eV. A shell may have gaps between its marks, so its centre is a mean and needn't be a level. Weight in a distant band can pull a mark far out, and the centre too.", "Densities of states are of both spins, and are converged to about 5%, except beside narrow peaks and in dips. Those at the Fermi level are averaged over about 0.1 eV, so beside a steep edge they take in its tail.", "The rest of the states lies in shells that aren't named, such as most elements' outer s, or in no orbital, as between the atoms. Most metals' empty p shells aren't projected on, so their neighbours' counts and shares take in part of that weight.", "These states are calculated without spin–orbit coupling, which would split Sn 5p."], "structure": {"cell": {"a": 3.352, "c": 14.093}, "sites": [["Zr", "2g", 0, 0, 0.3524], ["Zr", "2h", "1/3", "2/3", 0.1723], ["Sn", "1a", 0, 0, 0], ["Si", "1d", "1/3", "2/3", 0.5], ["C", "2i", "2/3", "1/3", 0.2611]], "relaxed_in": "r²SCAN", "starting_structure": "a calculated one from the Open Quantum Materials Database"}, "values": {"filled_shells": {"Zr 4d": {"electrons_per_atom": 3.0, "centre_eV": null, "lower_mark_eV": null, "upper_mark_eV": -0.6}, "Sn 5s": {"electrons_per_atom": 1.4, "centre_eV": -7.6, "lower_mark_eV": -9.8, "upper_mark_eV": -3.7}, "Sn 5p": {"electrons_per_atom": 2.8, "centre_eV": -2.97, "lower_mark_eV": null, "upper_mark_eV": -1.4}, "Si 3p": {"electrons_per_atom": 2.8, "centre_eV": -2.61, "lower_mark_eV": -5.4, "upper_mark_eV": -1.1}, "C 2p": {"electrons_per_atom": 3.3, "centre_eV": -3.29, "lower_mark_eV": -4.6, "upper_mark_eV": -2.3}}, "states_at_the_fermi_level_per_eV_per_atom": 0.31, "mean_states_per_eV_per_atom_in_ranges_from_the_fermi_level": {"−1.5 to 0 eV": 0.33, "−0.3 to 0 eV": 0.37, "0 to 0.3 eV": 0.33, "0 to 1.5 eV": 0.43}, "shares_at_the_fermi_level_percent": {"Zr 4d": 74, "Si 3p": 11, "Sn 5p": 5, "C 2p": 3, "the rest": 6}, "states_at_the_fermi_level_per_eV_per_atom_of_its_element": {"Zr 4d": 0.46, "Sn 5s": 0.009, "Sn 5p": 0.12, "Si 3p": 0.29, "C 2p": 0.042}}, "ground_state": {"method": "r²SCAN", "program": "our DFT code", "energy_above_hull_meV_per_atom": 101, "magnetic_order": "none"}, "notes_on_the_results": {"notes": ["Part of Zr 4d lies far down, among the s bands, which pull its lower mark down to −7.6 eV, and can pull its centre too, which comes out at −2.77 eV, so neither is given as a value.", "Part of Sn 5p lies far down, among the s bands, which pull its lower mark down to −6.9 eV, so that isn't given as a value.", "Within 1.5 eV of the Fermi level the density of states, per eV and atom and averaged over about 0.1 eV, is highest (0.54) at +0.85 eV. Within 1.5 eV of the Fermi level it is lowest (0.25) at −0.75 eV."]}, "run_times": {"this_property": ["Our DFT code, r²SCAN single point with density of states (8 atoms, 432 k-points, 2,645-point k-mesh for the density of states): 71 s on 4 vCPUs (Intel Xeon)."]}}